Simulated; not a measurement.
{"material": "amorphous SiO₂/largely crystalline HfO₂ with an oxide layer of W", "family": "dipole layers between amorphous silica and largely crystalline hafnia", "design": {"dopant": "W", "codopant": null, "share": 50}, "added_cations_1e14_per_cm2": {"W": 7.26}, "method": "Learned potentials made this structure. NEP89 quenched the two films, and PET-MAD relaxed them, and then, with every mass set to 25 u, melted the middle of the stack at 5000 K, held it at 3200 K for 4.5 ps, cooled it to 1400 K in 9 ps and then to 100 K, and relaxed it. r²SCAN at 500 eV (PAW, Γ point, dipole correction) then relaxed it for up to 12 steps, towards 0.12 eV/Å. Atoms tagged 0 stayed where the potentials put them, and those tagged 2 moved as one body. The undoped stacks' and crystalline oxides' values were calculated beforehand in the DFT code, with the same PAW files. A threshold shift is the vacuum step of a blank, which is the same stack with a layer of HfO₂, less this stack's.", "check_against_measurements": "This method missed its check: for six elements, differences between mean shifts were 0.32 V off, where 0.25 was allowed and predicting no change gives 0.44. That supports a large change's direction, and not its size. The other quantities are unchecked. No measured shift was compared for W.", "limits": "There is no silicon channel, gate metal or fixed charge, and the layer was put at the interface by hand. The potentials have no explicit long-range electrostatics. PET-MAD's energies favour large dipoles more than r²SCAN's do, so it probably exaggerates differences between layers. The slab's free faces can set its gap. The melt's height is fixed by an assumed volume for each oxide, which the added thickness mostly repeats.", "note": "This is one small glass. Its step scatters from glass to glass by 0.6 to 1.2 V, depending on the layer, so only the mean of many is a prediction. A state's shares are as the DFT code divides it among the atoms, and another division would give other shares.", "zero_of_the_shifts": "The blank only adds HfO₂ to HfO₂, which should shift nothing, yet its vacuum step lies 0.26 ± 0.05 V from that of the stack with no layer, for an unknown cause. So the zero of these shifts is unsure by about that much, and those from the blank were mostly more negative than the measured ones. This layer's mean shift is negative from the blank and positive from the stack with no layer, so the calculation doesn't show which way it moves a threshold.", "threshold_shift_of_all_cells_V": {"mean": -0.239, "standard_error": 0.08, "cells": 127, "mean_from_the_stack_with_no_layer": 0.022}, "r2SCAN": {"vacuum_step_hafnia_less_silica_eV": -0.659, "slab_gap_eV": 2.47, "highest_filled_state_shares": {"O": 0.95, "Si": 0.0, "Hf": 0.04, "W": 0.01}, "lowest_empty_state_shares": {"O": 0.39, "Si": 0.02, "Hf": 0.02, "W": 0.57}, "threshold_shift_V": -0.089, "largest_force_left_eV_per_angstrom": 0.253, "dopants": {"W": {"effective_coordination_number": 4.24, "oxygen_bond_angstrom": 1.811, "share_of_its_oxygens_on_Si": 0.18, "share_of_its_oxygens_on_Hf": 0.62}}, "Si_O_Si_bridges": 45, "oxygens_on_one_Si": 6, "O_O_bonds": 0}, "structure_from_the_learned_potentials": {"cell_angstrom": [10.5, 10.5, 31.0], "elements": "O Si Si O Si Si O O O O O O O O Si Si O Si O O Si O Si O O O O O O O O O Si Si Si Si O Si O O O O O O O O O Si Si Si O O Si O Si Si Si O O Si O Si O O O O O O O O Si O O O O Hf O Hf Hf O O Hf O O Hf O O O O O O O O O Hf O O O O Hf Hf O Hf Hf Hf O O Hf O Hf O O Hf Hf Hf O Hf O Hf Hf O Hf O O O O O O O O O O O O Hf O O Hf O O Hf Hf O O O O O O O O O W W O O O W O O O W W O O O O O O O W O O O W W O", "tags": "00111101010010011110101010000111100000111001111110000100010111100000100121211221211121122222111212121221122221222221121211111112212111122221121211111111111111111111111111111111", "positions_angstrom": [[3.792, 8.636, 7.832], [7.759, 6.128, 6.099], [8.835, 0.933, 9.314], [6.972, 5.158, 14.06], [10.28, 8.823, 8.944], [1.866, 9.557, 11.128], [2.529, 9.743, 5.902], [4.111, 5.148, 10.014], [0.84, 8.974, 7.706], [9.666, 7.345, 9.157], [9.82, 1.981, 8.234], [0.315, 0.647, 6.214], [0.566, 9.21, 10.285], [5.934, 2.507, 5.808], [5.158, 8.145, 8.573], [7.559, 0.58, 14.698], [8.229, 3.169, 11.746], [3.112, 1.231, 9.286], [2.496, 1.98, 12.806], [5.305, 6.587, 8.19], [1.212, 1.126, 13.249], [7.894, 6.068, 7.71], [4.879, 5.125, 11.453], [7.062, 10.428, 5.762], [6.419, 3.186, 9.78], [6.581, 5.103, 5.65], [7.075, 1.338, 7.96], [5.059, 8.904, 5.525], [7.426, 7.683, 5.69], [5.08, 8.31, 10.179], [2.677, 8.185, 11.355], [7.261, 0.849, 10.129], [7.484, 4.086, 10.663], [0.003, 4.905, 6.237], [1.467, 10.311, 6.987], [2.9, 5.617, 6.032], [6.392, 8.9, 7.83], [5.436, 4.038, 6.116], [4.263, 3.784, 12.119], [4.489, 6.516, 12.16], [7.884, 1.072, 13.172], [0.161, 3.307, 6.084], [8.515, 2.015, 5.911], [6.482, 5.153, 11.329], [1.335, 10.198, 12.522], [9.569, 1.153, 10.772], [2.804, 2.572, 10.197], [8.948, 1.788, 12.152], [6.152, 1.684, 9.227], [7.073, 1.446, 6.342], [10.377, 5.223, 7.836], [4.625, 1.343, 8.54], [3.629, 8.592, 6.196], [8.64, 4.891, 9.862], [6.535, 8.962, 6.191], [9.963, 1.967, 6.614], [4.356, 5.309, 8.455], [1.683, 4.314, 12.086], [9.2, 5.596, 5.516], [2.806, 3.163, 11.743], [2.939, 0.031, 10.37], [4.258, 7.986, 11.548], [9.112, 9.939, 8.742], [1.372, 5.433, 5.564], [4.016, 4.548, 5.444], [2.956, 5.472, 7.657], [5.168, 4.098, 7.731], [2.117, 0.875, 8.061], [10.334, 1.942, 13.014], [3.246, 7.139, 5.624], [9.157, 5.873, 8.689], [4.042, 3.897, 21.804], [4.371, 7.452, 25.556], [0.822, 3.498, 21.971], [0.874, 10.266, 25.511], [6.568, 0.681, 21.642], [3.216, 6.343, 20.278], [0.873, 3.646, 24.021], [4.374, 8.898, 24.034], [8.493, 0.958, 21.448], [6.125, 5.061, 23.539], [2.3, 4.957, 21.374], [9.311, 5.453, 17.96], [10.449, 3.129, 19.399], [4.372, 3.645, 24.023], [6.059, 9.98, 20.272], [1.348, 3.279, 17.35], [6.125, 10.311, 23.549], [0.872, 5.011, 25.496], [7.871, 10.265, 25.51], [7.875, 5.012, 25.496], [2.623, 5.06, 23.54], [0.967, 9.203, 21.894], [10.412, 8.406, 19.046], [9.694, 2.645, 21.166], [7.87, 2.208, 25.552], [3.521, 7.889, 17.675], [7.87, 7.452, 25.554], [2.49, 3.606, 19.83], [6.122, 6.307, 25.126], [1.759, 8.591, 18.003], [4.371, 2.206, 25.554], [0.873, 8.899, 24.036], [9.779, 3.562, 17.481], [9.709, 9.643, 20.595], [2.624, 2.531, 23.738], [9.623, 7.785, 23.744], [7.873, 8.898, 24.034], [9.622, 10.311, 23.554], [4.418, 6.527, 18.767], [6.122, 7.784, 23.743], [2.622, 10.312, 23.551], [9.622, 6.306, 25.126], [9.621, 1.064, 25.135], [2.622, 6.307, 25.126], [2.629, 4.959, 14.681], [9.195, 6.257, 21.788], [0.873, 2.208, 25.55], [9.537, 7.307, 17.325], [6.122, 1.06, 25.132], [5.985, 7.778, 19.13], [2.143, 4.997, 16.64], [4.149, 9.206, 21.922], [0.502, 6.127, 21.321], [9.652, 4.871, 13.266], [6.714, 5.764, 17.509], [8.158, 6.231, 20.055], [9.622, 2.532, 23.74], [4.377, 10.264, 25.508], [8.553, 8.373, 21.69], [4.374, 5.011, 25.496], [8.417, 4.066, 21.723], [5.744, 10.374, 17.577], [4.076, 10.061, 15.385], [4.52, 3.23, 19.886], [9.624, 5.06, 23.538], [6.121, 2.532, 23.739], [7.872, 3.647, 24.021], [2.623, 7.786, 23.744], [2.961, 1.159, 20.929], [1.667, 1.933, 19.054], [2.623, 1.062, 25.133], [7.867, 8.4, 17.436], [0.873, 7.452, 25.555], [9.062, 0.248, 15.276], [8.073, 3.395, 18.762], [5.769, 3.032, 17.87], [1.148, 6.693, 17.27], [8.849, 6.689, 15.489], [4.99, 7.432, 15.178], [3.968, 2.418, 15.849], [5.057, 1.72, 16.963], [2.631, 9.977, 21.391], [1.547, 0.187, 17.579], [0.18, 8.949, 16.413], [3.763, 1.683, 18.457], [7.35, 5.037, 18.948], [0.424, 0.822, 20.304], [9.864, 1.461, 17.32], [3.758, 4.977, 17.732], [1.072, 5.149, 13.7], [8.534, 5.075, 14.728], [0.293, 4.754, 15.452], [8.464, 3.648, 15.86], [6.882, 9.582, 14.599], [6.564, 1.429, 15.64], [1.206, 0.886, 14.884], [1.062, 6.824, 13.46], [4.728, 9.036, 12.701], [0.155, 0.274, 16.251], [8.328, 10.115, 19.193], [2.515, 9.264, 19.763], [5.703, 4.927, 19.802], [5.131, 8.996, 14.52], [6.764, 9.328, 18.629], [5.85, 2.198, 20.822]]}, "structure_after_r2SCAN": {"cell_angstrom": [10.5, 10.5, 31.0], "elements": "O Si Si O Si Si O O O O O O O O Si Si O Si O O Si O Si O O O O O O O O O Si Si Si Si O Si O O O O O O O O O Si Si Si O O Si O Si Si Si O O Si O Si O O O O O O O O Si O O O O Hf O Hf Hf O O Hf O O Hf O O O O O O O O O Hf O O O O Hf Hf O Hf Hf Hf O O Hf O Hf O O Hf Hf Hf O Hf O Hf Hf O Hf O O O O O O O O O O O O Hf O O Hf O O Hf Hf O O O O O O O O O W W O O O W O O O W W O O O O O O O W O O O W W O", "tags": "00111101010010011110101010000111100000111001111110000100010111100000100121211221211121122222111212121221122221222221121211111112212111122221121211111111111111111111111111111111", "positions_angstrom": [[3.792, 8.636, 7.832], [7.759, 6.128, 6.099], [8.891, 0.938, 9.315], [7.319, 5.351, 14.125], [10.301, 8.81, 8.956], [1.927, 9.554, 11.105], [2.529, 9.743, 5.902], [4.162, 5.2, 10.022], [0.84, 8.974, 7.706], [9.66, 7.344, 9.153], [9.82, 1.981, 8.234], [0.315, 0.647, 6.214], [0.628, 9.15, 10.283], [5.934, 2.507, 5.808], [5.158, 8.145, 8.573], [8.086, 0.313, 14.576], [8.319, 3.145, 11.769], [3.129, 1.242, 9.261], [2.695, 1.983, 12.632], [5.305, 6.587, 8.19], [1.415, 1.183, 13.148], [7.894, 6.068, 7.71], [4.983, 5.168, 11.439], [7.062, 10.428, 5.762], [6.455, 3.177, 9.804], [6.581, 5.103, 5.65], [7.075, 1.338, 7.96], [5.059, 8.904, 5.525], [7.426, 7.683, 5.69], [5.137, 8.357, 10.171], [2.782, 8.221, 11.376], [7.334, 0.866, 10.123], [7.554, 4.055, 10.686], [0.003, 4.905, 6.237], [1.467, 10.311, 6.987], [2.9, 5.617, 6.032], [6.392, 8.9, 7.83], [5.436, 4.038, 6.116], [4.412, 3.785, 12.042], [4.619, 6.567, 12.146], [8.25, 0.881, 13.067], [0.161, 3.307, 6.084], [8.515, 2.015, 5.911], [6.584, 5.162, 11.333], [1.395, 10.229, 12.474], [9.714, 1.2, 10.702], [2.869, 2.63, 10.087], [9.167, 1.808, 12.107], [6.178, 1.677, 9.239], [7.073, 1.446, 6.342], [10.377, 5.223, 7.836], [4.625, 1.343, 8.54], [3.629, 8.592, 6.196], [8.684, 4.855, 9.846], [6.535, 8.962, 6.191], [9.963, 1.967, 6.614], [4.356, 5.309, 8.455], [1.853, 4.375, 11.95], [9.2, 5.596, 5.516], [2.948, 3.212, 11.624], [2.966, 0.051, 10.344], [4.362, 8.045, 11.572], [9.148, 9.935, 8.761], [1.372, 5.433, 5.564], [4.016, 4.548, 5.444], [2.956, 5.472, 7.657], [5.168, 4.098, 7.731], [2.117, 0.875, 8.061], [10.561, 2.044, 12.943], [3.246, 7.139, 5.624], [9.157, 5.873, 8.689], [5.036, 3.705, 21.637], [5.45, 7.314, 25.39], [1.888, 3.386, 21.806], [1.952, 10.128, 25.345], [7.693, 0.756, 21.607], [4.152, 6.191, 20.015], [1.952, 3.508, 23.855], [5.452, 8.76, 23.868], [9.616, 0.836, 21.362], [7.204, 4.923, 23.374], [3.324, 4.837, 21.172], [10.048, 5.412, 17.873], [11.194, 3.054, 19.18], [5.451, 3.507, 23.857], [7.239, 9.821, 20.478], [2.041, 3.257, 17.1], [7.204, 10.173, 23.384], [1.951, 4.873, 25.33], [8.949, 10.127, 25.345], [8.954, 4.874, 25.33], [3.702, 4.922, 23.374], [2.042, 9.148, 21.73], [11.389, 8.324, 18.925], [10.751, 2.533, 21.043], [8.949, 2.07, 25.386], [4.362, 7.877, 17.546], [8.949, 7.314, 25.389], [3.412, 3.457, 19.611], [7.2, 6.169, 24.96], [2.611, 8.604, 17.8], [5.449, 2.068, 25.388], [1.952, 8.761, 23.87], [10.452, 3.56, 17.262], [10.75, 9.58, 20.49], [3.702, 2.393, 23.573], [10.702, 7.647, 23.579], [8.951, 8.76, 23.869], [10.7, 10.173, 23.389], [5.319, 6.43, 18.469], [7.2, 7.646, 23.577], [3.701, 10.174, 23.386], [10.7, 6.168, 24.96], [10.7, 0.926, 24.969], [3.701, 6.169, 24.96], [3.055, 4.997, 14.364], [10.221, 6.143, 21.658], [1.951, 2.07, 25.385], [10.372, 7.247, 17.236], [7.201, 0.922, 24.967], [6.748, 7.779, 19.107], [2.872, 4.973, 16.377], [5.126, 8.915, 21.718], [1.489, 5.966, 21.098], [9.955, 4.925, 13.249], [7.402, 5.793, 17.479], [8.95, 6.012, 20.088], [10.7, 2.394, 23.575], [5.455, 10.126, 25.342], [9.671, 8.224, 21.506], [5.452, 4.873, 25.331], [9.396, 3.829, 21.67], [6.685, 10.358, 17.719], [4.736, 10.083, 15.556], [5.398, 2.842, 19.838], [10.702, 4.922, 23.373], [7.199, 2.394, 23.574], [8.95, 3.509, 23.856], [3.702, 7.648, 23.578], [4.367, 1.032, 20.924], [2.433, 1.945, 18.716], [3.701, 0.924, 24.968], [8.732, 8.308, 17.514], [1.951, 7.314, 25.389], [9.589, -0.009, 15.12], [8.771, 3.351, 18.53], [6.416, 2.848, 17.742], [1.971, 6.683, 17.039], [9.433, 6.742, 15.46], [5.258, 7.402, 15.006], [4.652, 2.401, 15.722], [5.69, 1.574, 16.801], [3.741, 9.884, 21.208], [2.141, 0.194, 17.356], [0.875, 8.889, 16.254], [4.438, 1.385, 18.258], [8.093, 4.96, 18.88], [1.519, 0.828, 20.177], [10.371, 1.433, 17.105], [4.54, 5.045, 17.272], [1.388, 5.218, 13.61], [8.896, 5.176, 14.744], [0.802, 4.743, 15.382], [8.951, 3.689, 15.78], [7.328, 9.344, 14.424], [7.152, 1.204, 15.516], [1.638, 0.965, 14.755], [1.356, 6.902, 13.423], [4.873, 9.106, 12.712], [0.683, 0.21, 16.12], [9.337, 10.061, 19.132], [3.472, 9.341, 19.529], [6.446, 4.698, 19.617], [5.525, 8.979, 14.464], [7.686, 9.278, 18.721], [7.048, 2.107, 20.493]]}, "run_times": ["melt and quench of 2 cells with the learned potential PET-MAD, 64 runs (176 atoms): 2,266 to 5,828 s each on 4 vCPUs (AMD EPYC, Intel Xeon).", "r²SCAN relaxation, 126 runs (176 atoms): 113 to 816 s each on 16 vCPUs (AMD EPYC, Intel Xeon).", "HSE06 single point, 4 runs (176 atoms): 574 to 992 s each on 16 vCPUs (AMD EPYC, Intel Xeon).", "r²SCAN relaxation (176 atoms): 554 s on 16 vCPUs (AMD EPYC)."]}